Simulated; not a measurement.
{"formula": "HgZnSe2", "space_group": "Pmn2_1", "property": "lattice thermal conductivity", "of": {"temperature_K": 600}, "method": {"name": "the phonons' Boltzmann equation with three-phonon, four-phonon and isotope scattering, and wave-like tunnelling between branches, on forces from r²SCAN+rVV10", "program": "The DFT code, phono3py 4.13 and FourPhonon 1.3, with our own scripts for the force constants", "known_error": "In our tests near 300 K, some in PBEsol, crystals that were too anharmonic for this method or had imaginary modes came out at 0.3 to 4 times the measured value."}, "notes": ["Hg and Zn are ordered here on sites with like surroundings, over which a real sample may mix them at random. The conductivity is the ordered model's. Scattering by disorder is left out, so the disordered alloy's may be several times lower, above all where it mixes unlike masses.", "An element's sites are numbered in the order in which the structure lists them.", "Wavevectors q are in the reciprocal axes of the conventional cell.", "The values leave out spin–orbit coupling."], "caution": "Some of these results are doubtful; see the notes after them.", "structure": {"cell": {"a": 4.126, "b": 7.275, "c": 6.785}, "sites": [["Hg", "2a", 0, 0.0999, 0], ["Zn", "2a", 0, 0.4208, 0.4967], ["Se", "2a", 0, 0.1036, 0.6089], ["Se", "2a", 0, 0.4406, 0.134]], "relaxed_in": "r²SCAN+rVV10", "starting_structure": "a calculated one from the Alexandria database"}, "values": {"conductivity_W_per_m_K": null}, "ground_state": {"method": "r²SCAN+rVV10", "program": "dft", "energy_above_hull_meV_per_atom": 33, "magnetic_order": "none"}, "notes_on_the_results": {"notes": ["The conductivity isn't settled, since in displacements as large as thermal motion's at 600 K the cubic forces are 34.4% of the harmonic ones, and we trust force constants of the lattice at rest only up to 30%. The fitted force constants give no imaginary phonon.", "Its phonons' widths are on average 15.6% of their frequencies, counting none as over 100%, where we trust this perturbation theory only up to 8%. Without four-phonon scattering, whose calculated rates are unsure once they are so high, the mean width would be 7.4%. The solution itself came to 0.50 W/(m K), as a mean over directions. That and the figures below may be far off, and count as no values. In our tests, crystals that were too anharmonic mostly came out at 0.4 to 0.9 times their measured conductivities, but CuI at 4 times. The force constants were fitted to the forces in 178 randomly displaced supercells, with Born charges found by perturbation theory with r²SCAN.", "By direction, the solution came to 0.64 W/(m K) along a, 0.35 along b and 0.49 along c.", "The heat capacity is 1.61 MJ/(m³ K). In displacements as large as classical thermal motion's, the cubic forces are 34% of the harmonic ones. The strongest bonds set that figure, which says little of a loosely held atom. Over all the modes, most of which carry little heat, the phonons' widths are on average 15.6% of their frequencies, and would be 7.4% without four-phonon scattering. Four-phonon collisions make 48% of the scattering of those that carry the heat.", "Half of the heat is carried by phonons below 66 cm⁻¹, and nine tenths below 101, in a spectrum that reaches 229. Half is carried by free paths of over 2.8 nm, in modes that hold 2.6% of the heat capacity. Half is carried by phonons that are faster than 1.5 km/s, and half by those that live longer than 1.7 ps. These medians follow whichever modes still carry the heat, so more scattering can raise them.", "By frequency, in steps of 20 cm⁻¹ from zero, the shares of the heat are 17, 12, 14, 27, 18, 5 and 1%, with 4% above 140. By branch, counted from the lowest at each wavevector, the first 6 carry 7, 8, 3, 8, 6 and 4%, and the other 18 together 65%.", "These are the 8 modes with the largest shares of the heat on this mesh of 1,377 wavevectors, each with its number of equivalent wavevectors, its frequency, speed and lifetime, and their joint share: branch 4 at q = (0, 1/9, 0), ×2, 18 cm⁻¹, 3.3 km/s, 11 ps, 2.0%; branch 1 at q = (1/17, 0, 0), ×2, 7 cm⁻¹, 1.5 km/s, 43 ps, 1.5%; branch 1 at q = (1/17, 1/9, 0), ×4, 10 cm⁻¹, 1.4 km/s, 24 ps, 1.3%; branch 4 at q = (1/17, 0, 0), ×2, 16 cm⁻¹, 3.0 km/s, 9.9 ps, 1.3%; branch 2 at q = (1/17, 0, 0), ×2, 8 cm⁻¹, 1.6 km/s, 31 ps, 1.2%; branch 2 at q = (0, 0, 1/9), ×2, 8 cm⁻¹, 1.4 km/s, 26 ps, 0.9%; branch 4 at q = (1/17, 1/9, 0), ×4, 23 cm⁻¹, 2.7 km/s, 4.6 ps, 0.9%; branch 2 at q = (1/17, 1/9, 0), ×4, 11 cm⁻¹, 1.3 km/s, 20 ps, 0.9%. The modes nearest Γ also stand for the longer waves that the mesh misses, so their shares, and those of the lowest frequencies, depend on the mesh. The four-phonon rates are sampled at random, so the lifetime and share of a mode that is scattered mostly that way can be far off.", "It would be 93% higher without four-phonon scattering, the same with one isotope of each element, and 1% lower by relaxation times, which treat every collision as resisting the flow. Tunnelling between modes gives 32% of it, or 0.16 W/(m K), which is left out of the shares of the heat above. Our own correction for the longest sound waves, which phono3py's mesh samples poorly, gives 4% of the conductivity. In grains of 100 nm, whose walls scatter every phonon, it is 0.48 W/(m K), or 96% as much. That includes 0.16 W/(m K) of tunnelling, which was calculated again with the walls' scattering added to the modes' widths. Of the heat in those grains, tunnelling aside, half is carried below 67 cm⁻¹ and nine tenths below 102, and the lowest three branches carry 16%. With tunnelling, the conductivity within such a grain is 0.61 W/(m K) along a, 0.34 along b and 0.48 along c. Tunnelling isn't calculated again for the mean values without four-phonon scattering and with one isotope of each element, but is held at 0.16 W/(m K).", "By the fitted force constants, the lowest optical mode at Γ is 11 cm⁻¹, moving the atoms mostly along a, with 84% of its kinetic energy on Hg and 16% on Se (16% on Se1); and the lowest mode of the waves that double the cell, at q = (0, 1/2, 0), is 15 cm⁻¹, moving the atoms mostly along a, with 85% of its kinetic energy on Hg and 15% on Se (15% on Se1). Under 40 cm⁻¹ the fit can be off by tens of cm⁻¹, and can hide a weak instability. A mode can be low because its atoms are heavy, so these shares needn't show which atom is held most loosely.", "At 600 K its phonons are strongly damped. Heat then also shifts their frequencies, which is left out, and can change the value by a third or more.", "A separate calculation of its harmonic spectrum, by frozen waves, found no imaginary mode at its own wavevectors.", "The remaining notes are on the crystal's structure and ground state.", "Another structure of this formula, one from Alexandria in space group I-42d, lies 17 meV per atom below the crystal.", "In r²SCAN+rVV10, a gap as narrow as this crystal's is often half the real one, or less."]}, "run_times": {"this_property": ["Drawing of randomly displaced supercells: 1 s on 4 vCPUs (AMD EPYC).", "r²SCAN+rVV10 single point, 182 runs: from 14 s (24 atoms, 3×3×3 k-mesh) to 69 s (40 atoms, 3×3×3 k-mesh) on 16 vCPUs, summing to 78 min.", "r²SCAN DFPT permittivity and Born charges with their ground state (8 atoms, 180 k-points, further k-points of its own for the field's response): 52 s on 16 vCPUs (AMD EPYC).", "phono3py and FourPhonon, phonon Boltzmann transport with three-phonon scattering and randomly sampled four-phonon processes, after a fit of force constants to given forces (8 atoms, 1,377 three-phonon q-points): 4.9 min on 16 vCPUs (AMD EPYC).", "Together these used 22 vCPU-hours."]}}